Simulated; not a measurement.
{"formula": "CaBiO3", "space_group": "R3", "property": "surface energy and band edges", "of": {"face": "(1 1 -2 0)", "terminations": ["2 O, with O at 0.37 Å beneath it as cut", "O, with O at 0.37 Å and O at 0.53 Å beneath it as cut"]}, "method": {"name": "r²SCAN on a slab, with HSE06 for the band edges that are marked so", "program": "dft", "known_error": "In our tests on ten faces, ionisation energies were on average 0.4 eV off in HSE06 and 0.8 in r²SCAN, and up to 1.1 and 1.7 too low (MgO), and seven faces' affinities 0.3 and 0.4 eV off on average, and up to 0.9 and 1.2; the surface energy is untested."}, "notes": ["The band edges are the crystal's own, and leave out the face's states in the gap, which either side may hold.", "The cut breaks 7.8 Bi–O (2.09 to 2.49 Å) and 7.8 Ca–O (2.32 to 2.47 Å) bonds per nm², for the two new faces together.", "The slab's two sides differ, so its energy and stress are their means, and any pair of numbers is in the order of the terminations.", "The slab is bare and stoichiometric. A learned potential (PET-OMat) chose its cut and starting positions, from which r²SCAN relaxed it, with its middle held. A reconstruction may have been missed.", "The remaining notes are on the crystal's structure and ground state.", "The gap in r²SCAN is typically 20 to 30% too narrow, by our tests."], "caution": "Some of these results are doubtful; see the notes after them.", "values": {"mean_surface_energy_J_per_m2": 0.83, "ionisation_energy_eV": [5.6, 5.41], "electron_affinity_eV": [4.42, 4.23], "ionisation_energy_hse06_eV": [5.97, 5.75], "electron_affinity_hse06_eV": [4.22, 4.0], "empty_surface_states_below_conduction_bottom_eV": 0.19, "mean_tensile_surface_stress_averaged_over_directions_N_per_m": 0.8, "outer_atoms_move_out_from_slab_middle_A": [{"O": {"least": -0.28, "greatest": -0.17}}, {"O": -0.47}]}, "structure": {"cell": {"a": 5.818, "c": 15.287}, "sites": [["Ca", "3a", 0, 0, 0], ["Ca", "3a", 0, 0, 0.494], ["Bi", "3a", 0, 0, 0.2181], ["Bi", "3a", 0, 0, 0.7081], ["O", "9b", 0.0443, 0.7081, 0.7734], ["O", "9b", 0.0612, 0.3761, 0.2813]], "relaxed_in": "r²SCAN", "starting_structure": "a calculated one from the Alexandria database", "slab": {"atoms": 60, "thickness_A": 17.5, "surface_cell": {"a": 6.1, "b": 8.43, "gamma": 86.2}}}, "ground_state": {"method": "r²SCAN", "program": "dft", "energy_above_hull_meV_per_atom": 20, "magnetic_order": "none"}, "notes_on_the_results": {"notes": ["Relaxing forms new Ca–O bonds of 2.35 Å in place of severed ones.", "It moves O atoms by up to 1.3 Å, so the values are of a face that has rearranged, and may no longer end as it was cut.", "The values leave out spin–orbit coupling, which takes the crystal's gap from 1.18 to 1.12 eV, and can move both band edges.", "The remaining notes are on the crystal's structure and ground state.", "The crystal lies 20 meV per atom above another structure of this formula, one from OQMD in space group R3 too but with its atoms arranged differently."]}, "run_times": {"this_property": ["The learned potential PET-OMat, first guess at the structure, which DFT may not use (10 atoms): 9 s on 4 vCPUs (Intel Xeon).", "The learned potential PET-OMat, screening and relaxations of candidate slabs, 6 runs (at most 128 atoms): from 79 s (1 face) to 7.0 min (14 faces) on 16 vCPUs, summing to 15 min.", "r²SCAN single point, 34 runs: from 12 s (40 atoms, 16 k-points, cell with vacuum) to 14 min (90 atoms, 50 k-points, cell with vacuum) on 16 vCPUs (Intel Xeon), summing to 2.1 h.", "r²SCAN single point, 9 runs: from 18 s (10 atoms, 96 k-points) to 41 s (40 atoms, 4 k-points, cell with vacuum) on 4 vCPUs (Intel Xeon), summing to 4.0 min.", "r²SCAN relaxation in a fixed cell, 8 runs (cell with vacuum): from 51 s (40 atoms, 6 k-points, 8 steps) to 20 min (120 atoms, 20 k-points, 13 steps) on 16 vCPUs (Intel Xeon), summing to 40 min.", "r²SCAN single point with band energies (60 atoms, 12 k-points, bands at 20 k-points, cell with vacuum): 3.0 min on 16 vCPUs (Intel Xeon).", "r²SCAN single point with band energies, 2 runs (10 atoms, bands at 1 k-point): 11 s (4×4×4 k-mesh) and 12 s (100 k-points) on 4 vCPUs (Intel Xeon).", "HSE06 single point with band energies (10 atoms, 100 k-points, bands at 3 k-points): 62 s on 16 vCPUs (Intel Xeon).", "HSE06 single point, 2 runs (cell with vacuum): 54 s (40 atoms, 4 k-points) and 9.3 min (60 atoms, 8 k-points) on 16 vCPUs (Intel Xeon).", "Together these used 52 vCPU-hours.", "These runs were for 10 cuts of its faces together."]}}